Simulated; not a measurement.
{"formula": "Ba2Cu2Al3", "space_group": "C2/m", "property": "relaxed structure and formation energy", "method": {"name": "r²SCAN", "program": "dft", "known_error": "On alloys and other crystals with few anions or none in our tests, it missed measured formation enthalpies by 0.05 eV per atom and volumes by 1.5% on average. Its competing phases and elements may have used any of our builds. Put on one zero, their energies agreed within 0.13 meV per atom in nine of ten, but about one magnetic run in fifty ended in another state."}, "notes": ["A learned potential took the relaxation's first steps, and DFT finished it. No distortion of lower symmetry was looked for, except any that an order of spins or orbitals brings, so the crystal may be unstable against one.", "The hull is built from a list of measured and predicted phases of these elements, in the same method. Most of those were relaxed by a learned potential and then loosely by DFT, which in a few left the potential's cell as it was.", "In our tests the cohesive energies of 22 transition metals missed by 0.4 eV per atom on average, and a compound carries its elements' errors in proportion.", "The states at the Fermi level are averaged over about 0.1 eV.", "A label such as Al1 counts that element's sites, in the structure's order.", "The formation energy is relative to bcc Ba, fcc Cu and fcc Al.", "Our list of phases has no other structure of this formula, so none was compared."], "values": {"formation_energy_eV_per_atom": -0.236, "energy_above_hull_meV_per_atom": 52, "cohesive_energy_eV_per_atom": 3.47, "band_gap_eV": 0.0, "states_at_fermi_level_per_eV_per_atom": 0.44, "unenhanced_sommerfeld_coefficient_mJ_per_K2_per_mol_of_atoms": 1.04, "density_g_per_cm3": 4.89, "volume_Å3_per_atom": 23.41, "magnetic_order": "none", "dimensions_of_bonding": 3, "is_polar": false, "nearest_neighbours_Å": {"Cu–Al": 2.52, "Ba–Cu": 3.28}, "neighbours": {"Ba": "4 Cu (1 at 3.28, 1 at 3.56 and 2 at 3.58 Å), 5 Ba (1 at 3.42, 2 at 3.71 and 2 at 4.22 Å) and 8 Al at 3.55 to 3.78 Å", "Cu": "5 Al (3 at 2.52 and 2 at 2.61 Å), 1 Cu at 2.75 Å and 4 Ba (1 at 3.28, 1 at 3.56 and 2 at 3.58 Å)", "Al1": "4 Cu at 2.52 Å, 2 Al at 2.70 Å and 6 Ba (2 at 3.71 and 4 at 3.78 Å)", "Al2": "3 Cu (1 at 2.52 and 2 at 2.61 Å), 3 Al (1 at 2.70 and 2 at 2.74 Å) and 5 Ba (2 at 3.55, 1 at 3.63 and 2 at 3.66 Å)"}, "lowest_mixture_of_other_formulas": [{"formula": "BaCu2Al3", "space_group": "Cmcm", "share_of_atoms": 0.857, "formation_energy_eV_per_atom": -0.336, "structure_is_from": "OQMD"}, {"formula": "Ba", "share_of_atoms": 0.143}], "energy_above_that_mixture_meV_per_atom": 52}, "structure": {"cell": {"a": 12.31, "b": 4.223, "c": 7.857, "beta": 126.64}, "sites": [["Ba", "4i", 0.3662, 0, 0.2365], ["Cu", "4i", 0.3811, 0, 0.7981], ["Al", "2a", 0, 0, 0], ["Al", "4i", 0.1617, 0, 0.4287]], "relaxed_in": "r²SCAN", "before_relaxation": {"source": "a calculated one from the Alexandria database", "space_group": "C2/m", "cell": {"a": 12.318, "b": 4.255, "c": 7.862, "beta": 125.99}, "sites": [["Ba", "4i", 0.3651, 0, 0.2358], ["Cu", "4i", 0.3801, 0, 0.7973], ["Al", "2a", 0, 0, 0], ["Al", "4i", 0.16, 0, 0.4293]]}}, "notes_on_the_results": {"notes": ["No lower state came from starting with parallel or opposed spins."]}, "run_times": {"relaxation_and_ground_state": ["The learned potential PET-MAD, first guess at the structure, which DFT may not use (7 atoms): 18 s on 4 vCPUs (AMD EPYC).", "r²SCAN single point, 8 runs (7 atoms): from 10 s (240 k-points, light settings) to 22 s (225 k-points, spin-polarised, light settings) on 4 vCPUs (AMD EPYC), summing to 1.9 min.", "r²SCAN single point, 5 runs: from 14 s (7 atoms, 540 k-points) to 29 s (14 atoms, 120 k-points, spin-polarised, light settings) on 16 vCPUs (AMD EPYC), summing to 91 s.", "r²SCAN relaxation, 2 runs (7 atoms): 10 s (240 k-points, 5 steps) and 13 s (540 k-points, 3 steps) on 16 vCPUs (AMD EPYC).", "r²SCAN single point with band energies (7 atoms, 288 k-points, bands at 377 k-points): 15 s on 16 vCPUs (AMD EPYC).", "Together these used 43 vCPU-minutes."]}}